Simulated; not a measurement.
{"title": "Infrared bands before and after a step. Dissociative adsorption, on bare Si(100), with buckled dimers (p(2×2)): Hf(NEtMe)₄ dissociates at its bond to NEtMe", "sort": "dissociative adsorption", "process": "Steps of this sort occur in chemical vapour and atomic layer deposition. These molecules and this surface are one of many combinations that were calculated for comparison, and need not be a working process.", "equation": "Hf(NEtMe)₄ → Hf(NEtMe)₃* + NEtMe*", "notation": "A star marks what is bound to the surface. NEtMe is ethylmethylamido.", "surface": "bare Si(100), with buckled dimers (p(2×2))", "molecules": ["Hf(NEtMe)₄, tetrakis(ethylmethylamido)hafnium (TEMAH)"], "series": [{"series": "on several surfaces: Hf(NEtMe)₄ dissociates at its bond to NEtMe", "what_changes": "the surface", "here": "bare Si(100), with buckled dimers (p(2×2))"}, {"series": "on bare Si(100), with buckled dimers (p(2×2)): M(NEtMe)₄ dissociates at its bond to NEtMe", "what_changes": "the central atom M", "here": "Hf"}, {"series": "on bare Si(100), with buckled dimers (p(2×2)): HfL₄ dissociates at its bond to L", "what_changes": "the ligand L", "here": "NEtMe"}], "method": {"structures": "The slab was cut from the bulk crystal, with 7 atomic layers and an H-capped back. The lowest 2 layers and their H are held. The cell has r²SCAN+rVV10's own lattice constants. The p(2×2) buckling stands in for the real face's closely related c(4×2). A learned potential (or in a few steps a rule) proposed the step's product, and r²SCAN+rVV10 in our DFT code relaxed it and the surface before the step. Lower forms may exist. The periodic cell is 10.87 by 10.87 Å at 90°, with about 10 Å of vacuum along z. For this record each method relaxed all but the 32 held atoms again, in that same cell, by our quasi-Newton optimiser on VASP's forces, to 0.015 eV/Å unless a doubt says otherwise.", "dft": "Plane-wave PAW DFT in VASP 6.6.1, with a cutoff of 520 eV, a 2×2 mesh of k-points shifted from Γ by 0.5 and 0.5 of a step, Gaussian smearing of 0.01 eV, a dipole correction, and no spin unless a note says so. A value is r²SCAN+rVV10's unless it names another method.", "vibrations": "Each method's force constants are from central differences of its forces, at ±0.03 Å, or ±0.015 Å for an H on C, N, O, F or another H. Only the atoms whose positions are listed move: the added and the reacting groups, some other groups whose bond to H the step stretches, shortens or turns, and some of the atoms that hold them. The others are held in place, and atoms that a translation of the slab relates share their constants.", "bands": "A band gathers nearby modes with one assignment, and gives their summed intensity and their mean wavenumber, weighted by the intensities of r²SCAN+rVV10's modes. Another method's modes, and those with every moving H replaced by D, are matched by overlap, and left out where that is poor. Modes under 300 cm⁻¹ aren't given, nor the slab's own, nor most that are dark because like groups move out of phase. A band's coupling is the kinetic energy that the held neighbours would have as free masses, as a share of its own. It's stated from 4%, where the band is less sure, and the band is left out from 8%, or from 30% for a ligand's own motion. Some that are given still lie among the slab's own phonons, and would mix with them.", "assignments": "Our code makes the assignments, by each bond's share of the potential energy and the bends' kinetic energies. Shares are rough for bends, and for bonds in a ring or a bridge, so a name with a share under half is unsure too. “On” lists a group's bonded neighbours, and a dash says nothing of a bond's order. Symmetric and antisymmetric compare a bridge's bonds to like atoms, and otherwise the like bonds of the atom that is named first. A skeletal bend changes the directions of the named atom's bonds to heavy atoms. Its share is scaled down above 1100 cm⁻¹, where such motion is mostly recoil. A force constant is the Cartesian one between the bond's two atoms, along the bond, and not a valence one.", "intensities": "An intensity is the usual double-harmonic one, per mole of cells, for only the named directions of the field. The normal one is from the slope of the whole cell's dipole, so it includes the slab's screening, and is that for a field in the vacuum. That slope is found from the forces in fields of ±0.1 V/Å. The in-plane one sums both directions, from PBEsol's Born charges by perturbation theory, with no dipole correction. These are rough on so few k-points, and what their sum misses zero by is taken off the slab's own heavy atoms. ", "anharmonicity": "“With anharmonicity” is an estimate for stretches of H, which takes each bond as a Morse oscillator whose exponent is from DFT's forces at ±0.06 Å, with one exponent for all of a carbon's H. It's rough for hydrogen-bonded groups."}, "known_errors": ["Against 31 measured bands of groups on semiconductors, r²SCAN+rVV10's wavenumbers (with anharmonicity for stretches of H, and otherwise harmonic) are a median 0.6% off, or 12 cm⁻¹, with 12 too high. 30 are within 6%, and the worst is 7% off. Of 23 differences of 20 cm⁻¹ or more between like bands, 23 have the right sign, and their median error is 30%. That passed our marks, which were a median of 2.5%, nine in ten within 6%, four signs in five, and differences to 50%.", "Intensities weren't checked on surfaces. In 21 measured bands of 8 small gases, r²SCAN+rVV10's are a median 18% off, and lie between 0.7 and 1.6 times the measured ones, which are themselves unsure by 10 to 20%.", "On 10 structures, letting one more shell of atoms move moved the bands above 1200 cm⁻¹ by a median of under 0.1% (at most 0.9%), and moved or split the lower ones by a median 0.7% (at most 7.4%). The former's intensities of over 10 km/mol changed by a median of under 1% (at most 87%).", "On 10 structures, a cutoff of 800 eV with finer grids (or on a metal a finer k-mesh and semicore shells) moved the bands above 1200 cm⁻¹ by a median 0.4% (at most 0.9%), and moved or split the lower ones by a median 0.2% (at most 2.1%). The former's intensities of over 10 km/mol changed by a median 3% (at most 25%).", "Wavenumbers are unscaled, and are for this one structure at rest, with its periodic images moving in phase. Overtones, Fermi resonances, line widths, temperature, other conformers and sites, and coupling to groups that are held are all left out."], "after_the_step": {"moving_atoms": "HfSi₄C₁₂H₃₂N₄", "modes_given": "111 of 159", "bands": [{"assignment": "antisymmetric C–H stretch of CH₃ on C", "at": "C74 C86 C98 C110", "mixed_with": "antisymmetric C–H stretch of CH₃ on N (11%)", "modes": 8, "harmonic_per_cm": {"r²SCAN+rVV10": 3082, "rev-vdW-DF2": 2996, "PBEsol": 3014}, "range_per_cm": [3067, 3107], "with_anharmonicity_per_cm": 2953, "harmonic_with_D_per_cm": 2281, "normal_intensity_km_per_mol": {"r²SCAN+rVV10": 33, "rev-vdW-DF2": 31, "PBEsol": 21}, "in_plane_intensity_km_per_mol": {"PBEsol": 200}, "bond_Å": {"r²SCAN+rVV10": 1.094, "rev-vdW-DF2": 1.102, "PBEsol": 1.104}, "force_constant_eV_per_Å2": 29.7}, {"assignment": "antisymmetric C–H stretch of CH₃ on N", "at": "C77 C89 C101 C113", "mixed_with": "antisymmetric C–H stretch of CH₃ on C (14%)", "modes": 6, "harmonic_per_cm": {"r²SCAN+rVV10": 3067, "rev-vdW-DF2": 2981, "PBEsol": 2981}, "range_per_cm": [3015, 3107], "by_field_per_cm": {"normal": 3055, "in_plane": 3067}, "with_anharmonicity_per_cm": 2936, "harmonic_with_D_per_cm": 2268, "normal_intensity_km_per_mol": {"r²SCAN+rVV10": 12, "rev-vdW-DF2": 15, "PBEsol": 14}, "in_plane_intensity_km_per_mol": {"PBEsol": 88}, "bond_Å": {"r²SCAN+rVV10": 1.095, "rev-vdW-DF2": 1.104, "PBEsol": 1.106}, "force_constant_eV_per_Å2": 29.1}, {"assignment": "C–H stretch of CH₂ on C and N", "at": "C75 C87", "modes": 2, "harmonic_per_cm": {"r²SCAN+rVV10": 3023, "rev-vdW-DF2": 2943, "PBEsol": 2946}, "range_per_cm": [3004, 3034], "by_field_per_cm": {"normal": 3015, "in_plane": 3029}, "with_anharmonicity_per_cm": 2886, "harmonic_with_D_per_cm": 2233, "normal_intensity_km_per_mol": {"r²SCAN+rVV10": 6.6, "rev-vdW-DF2": 2.1, "PBEsol": 1.7}, "in_plane_intensity_km_per_mol": {"PBEsol": 15}, "bond_Å": {"r²SCAN+rVV10": 1.097, "rev-vdW-DF2": 1.106, "PBEsol": 1.108}, "force_constant_eV_per_Å2": 28.5}, {"assignment": "antisymmetric C–H stretch of CH₂ on C and N", "at": "C111", "modes": 1, "harmonic_per_cm": {"r²SCAN+rVV10": 3018, "rev-vdW-DF2": 2929, "PBEsol": 2914}, "with_anharmonicity_per_cm": 2880, "harmonic_with_D_per_cm": 2240, "normal_intensity_km_per_mol": {"r²SCAN+rVV10": 0.0, "rev-vdW-DF2": 0.0, "PBEsol": 0.0}, "in_plane_intensity_km_per_mol": {"PBEsol": 5.9}, "bond_Å": {"r²SCAN+rVV10": 1.097, "rev-vdW-DF2": 1.106, "PBEsol": 1.111}, "force_constant_eV_per_Å2": 28.4}, {"assignment": "antisymmetric C–H stretch of CH₃ on N", "at": "C89", "modes": 1, "harmonic_per_cm": {"r²SCAN+rVV10": 3007, "rev-vdW-DF2": 2922, "PBEsol": 2926}, "with_anharmonicity_per_cm": 2873, "harmonic_with_D_per_cm": 2227, "normal_intensity_km_per_mol": {"r²SCAN+rVV10": 8.8, "rev-vdW-DF2": 3.6, "PBEsol": 4.6}, "in_plane_intensity_km_per_mol": {"PBEsol": 88}, "bond_Å": {"r²SCAN+rVV10": 1.101, "rev-vdW-DF2": 1.11, "PBEsol": 1.112}, "force_constant_eV_per_Å2": 27.9}, {"assignment": "symmetric C–H stretch of CH₃ on C", "at": "C74 C86 C98 C110", "modes": 4, "harmonic_per_cm": {"r²SCAN+rVV10": 3006, "rev-vdW-DF2": 2927, "PBEsol": 2932}, "range_per_cm": [2987, 3020], "by_field_per_cm": {"normal": 3010, "in_plane": 3003}, "with_anharmonicity_per_cm": 2876, "harmonic_with_D_per_cm": 2160, "normal_intensity_km_per_mol": {"r²SCAN+rVV10": 21, "rev-vdW-DF2": 19, "PBEsol": 24}, "in_plane_intensity_km_per_mol": {"PBEsol": 71}, "bond_Å": {"r²SCAN+rVV10": 1.094, "rev-vdW-DF2": 1.103, "PBEsol": 1.105}, "force_constant_eV_per_Å2": 29.5}, {"assignment": "C–H stretch of CH₃ on N", "at": "C77", "modes": 1, "harmonic_per_cm": {"r²SCAN+rVV10": 2990, "rev-vdW-DF2": 2904, "PBEsol": 2925}, "with_anharmonicity_per_cm": 2857, "harmonic_with_D_per_cm": 2211, "normal_intensity_km_per_mol": {"r²SCAN+rVV10": 7.9, "rev-vdW-DF2": 13, "PBEsol": 5.6}, "in_plane_intensity_km_per_mol": {"PBEsol": 29}, "bond_Å": {"r²SCAN+rVV10": 1.099, "rev-vdW-DF2": 1.108, "PBEsol": 1.109}, "force_constant_eV_per_Å2": 27.8}, {"assignment": "symmetric C–H stretch of CH₃ on N", "at": "C113", "modes": 1, "harmonic_per_cm": {"r²SCAN+rVV10": 2986, "rev-vdW-DF2": 2901, "PBEsol": 2901}, "with_anharmonicity_per_cm": 2853, "harmonic_with_D_per_cm": 2145, "normal_intensity_km_per_mol": {"r²SCAN+rVV10": 0.0, "rev-vdW-DF2": 0.1, "PBEsol": 0.0}, "in_plane_intensity_km_per_mol": {"PBEsol": 73}, "bond_Å": {"r²SCAN+rVV10": 1.096, "rev-vdW-DF2": 1.106, "PBEsol": 1.108}, "force_constant_eV_per_Å2": 29.1}, {"assignment": "symmetric C–H stretch of CH₂ on C and N", "at": "C111", "modes": 1, "harmonic_per_cm": {"r²SCAN+rVV10": 2971, "rev-vdW-DF2": 2882, "PBEsol": 2862}, "with_anharmonicity_per_cm": 2833, "harmonic_with_D_per_cm": 2163, "normal_intensity_km_per_mol": {"r²SCAN+rVV10": 0.6, "rev-vdW-DF2": 0.6, "PBEsol": 1.2}, "in_plane_intensity_km_per_mol": {"PBEsol": 0.8}, "bond_Å": {"r²SCAN+rVV10": 1.098, "rev-vdW-DF2": 1.107, "PBEsol": 1.112}, "force_constant_eV_per_Å2": 28.4}, {"assignment": "antisymmetric C–H stretch of CH₂ on C and N", "at": "C99", "modes": 1, "harmonic_per_cm": {"r²SCAN+rVV10": 2950, "rev-vdW-DF2": 2866, "PBEsol": 2867}, "with_anharmonicity_per_cm": 2816, "harmonic_with_D_per_cm": 2188, "normal_intensity_km_per_mol": {"r²SCAN+rVV10": 15, "rev-vdW-DF2": 14, "PBEsol": 18}, "in_plane_intensity_km_per_mol": {"PBEsol": 9.0}, "bond_Å": {"r²SCAN+rVV10": 1.105, "rev-vdW-DF2": 1.114, "PBEsol": 1.118}, "force_constant_eV_per_Å2": 26.8}, {"assignment": "symmetric C–H stretch of CH₃ on N", "at": "C77 C89 C101", "modes": 3, "harmonic_per_cm": {"r²SCAN+rVV10": 2937, "rev-vdW-DF2": 2856, "PBEsol": 2864}, "range_per_cm": [2926, 2944], "by_field_per_cm": {"normal": 2943, "in_plane": 2936}, "with_anharmonicity_per_cm": 2804, "harmonic_with_D_per_cm": 2111, "normal_intensity_km_per_mol": {"r²SCAN+rVV10": 33, "rev-vdW-DF2": 41, "PBEsol": 39}, "in_plane_intensity_km_per_mol": {"PBEsol": 140}, "bond_Å": {"r²SCAN+rVV10": 1.101, "rev-vdW-DF2": 1.11, "PBEsol": 1.112}, "force_constant_eV_per_Å2": 27.6}, {"assignment": "symmetric C–H stretch of CH₂ on C and N", "at": "C99", "modes": 1, "harmonic_per_cm": {"r²SCAN+rVV10": 2915, "rev-vdW-DF2": 2835, "PBEsol": 2811}, "with_anharmonicity_per_cm": 2781, "harmonic_with_D_per_cm": 2120, "normal_intensity_km_per_mol": {"r²SCAN+rVV10": 14, "rev-vdW-DF2": 14, "PBEsol": 1.4}, "in_plane_intensity_km_per_mol": {"PBEsol": 21}, "bond_Å": {"r²SCAN+rVV10": 1.104, "rev-vdW-DF2": 1.114, "PBEsol": 1.117}, "force_constant_eV_per_Å2": 26.8}, {"assignment": "C–H stretch of CH₂ on C and N", "at": "C75 C87", "mixed_with": "symmetric C–H stretch of CH₃ on N (18%)", "modes": 2, "harmonic_per_cm": {"r²SCAN+rVV10": 2911, "rev-vdW-DF2": 2822, "PBEsol": 2836}, "range_per_cm": [2909, 2926], "by_field_per_cm": {"normal": 2926, "in_plane": 2909}, "with_anharmonicity_per_cm": 2776, "harmonic_with_D_per_cm": 2124, "normal_intensity_km_per_mol": {"r²SCAN+rVV10": 28, "rev-vdW-DF2": 17, "PBEsol": 17}, "in_plane_intensity_km_per_mol": {"PBEsol": 320}, "bond_Å": {"r²SCAN+rVV10": 1.105, "rev-vdW-DF2": 1.115, "PBEsol": 1.116}, "force_constant_eV_per_Å2": 26.4}, {"assignment": "antisymmetric deformation of CH₃ on C", "at": "C74 C86 C98 C110", "share_percent": 60, "mixed_with": "antisymmetric deformation of CH₃ on N (16%); scissor of CH₂ on C and N (15%)", "modes": 8, "harmonic_per_cm": {"r²SCAN+rVV10": 1482, "rev-vdW-DF2": 1438, "PBEsol": 1415}, "range_per_cm": [1446, 1494], "harmonic_with_D_per_cm": 1077, "normal_intensity_km_per_mol": {"r²SCAN+rVV10": 1.4, "rev-vdW-DF2": 1.3, "PBEsol": 2.7}, "in_plane_intensity_km_per_mol": {"PBEsol": 95}}, {"assignment": "antisymmetric deformation of CH₃ on N", "at": "C77 C89 C101 C113", "share_percent": 54, "mixed_with": "antisymmetric deformation of CH₃ on C (21%); scissor of CH₂ on C and N (15%)", "modes": 10, "harmonic_per_cm": {"r²SCAN+rVV10": 1461, "rev-vdW-DF2": 1418, "PBEsol": 1393}, "range_per_cm": [1425, 1500], "harmonic_with_D_per_cm": 1048, "normal_intensity_km_per_mol": {"r²SCAN+rVV10": 16, "rev-vdW-DF2": 11, "PBEsol": 13}, "in_plane_intensity_km_per_mol": {"PBEsol": 230}}, {"assignment": "scissor of CH₂ on C and N", "at": "C75 C111", "share_percent": 53, "mixed_with": "antisymmetric deformation of CH₃ on C (26%); antisymmetric deformation of CH₃ on N (16%)", "modes": 2, "harmonic_per_cm": {"r²SCAN+rVV10": 1454, "rev-vdW-DF2": 1411, "PBEsol": 1385}, "range_per_cm": [1451, 1472], "harmonic_with_D_per_cm": 1051, "normal_intensity_km_per_mol": {"r²SCAN+rVV10": 0.5, "rev-vdW-DF2": 3.2, "PBEsol": 4.0}, "in_plane_intensity_km_per_mol": {"PBEsol": 41}}, {"assignment": "umbrella of CH₃ on N", "at": "C77 C89 C101 C113", "share_percent": 76, "modes": 4, "harmonic_per_cm": {"r²SCAN+rVV10": 1413, "rev-vdW-DF2": 1374, "PBEsol": 1344}, "range_per_cm": [1411, 1439], "normal_intensity_km_per_mol": {"r²SCAN+rVV10": 1.6, "rev-vdW-DF2": 1.0, "PBEsol": 1.9}, "in_plane_intensity_km_per_mol": {"PBEsol": 99}}, {"assignment": "wag of CH₂ on C and N", "at": "C75 C87 C111", "share_percent": 64, "mixed_with": "umbrella of CH₃ on C (17%)", "modes": 3, "harmonic_per_cm": {"r²SCAN+rVV10": 1376, "rev-vdW-DF2": 1339, "PBEsol": 1317}, "range_per_cm": [1367, 1381], "harmonic_with_D_per_cm": 1129, "normal_intensity_km_per_mol": {"r²SCAN+rVV10": 9.6, "rev-vdW-DF2": 9.8, "PBEsol": 10}, "in_plane_intensity_km_per_mol": {"PBEsol": 50}}, {"assignment": "umbrella of CH₃ on C", "at": "C74 C86 C98 C110", "share_percent": 65, "mixed_with": "wag of CH₂ on C and N (19%)", "modes": 5, "harmonic_per_cm": {"r²SCAN+rVV10": 1376, "rev-vdW-DF2": 1341, "PBEsol": 1318}, "range_per_cm": [1360, 1393], "by_field_per_cm": {"normal": 1386, "in_plane": 1372}, "harmonic_with_D_per_cm": 1117, "normal_intensity_km_per_mol": {"r²SCAN+rVV10": 14, "rev-vdW-DF2": 12, "PBEsol": 15}, "in_plane_intensity_km_per_mol": {"PBEsol": 45}}, {"assignment": "twist of CH₂ on C and N", "at": "C75 C87 C99 C111", "share_percent": 57, "mixed_with": "wag of CH₂ on C and N (15%)", "modes": 4, "harmonic_per_cm": {"r²SCAN+rVV10": 1327, "rev-vdW-DF2": 1286, "PBEsol": 1273}, "range_per_cm": [1323, 1334], "normal_intensity_km_per_mol": {"r²SCAN+rVV10": 1.4, "rev-vdW-DF2": 1.6, "PBEsol": 1.5}, "in_plane_intensity_km_per_mol": {"PBEsol": 66}}, {"assignment": "rock of CH₃ on C", "at": "C98", "share_percent": 24, "mixed_with": "rock of CH₃ on N (18%); rock of CH₂ on C and N (17%)", "modes": 1, "harmonic_per_cm": {"r²SCAN+rVV10": 1227, "rev-vdW-DF2": 1191, "PBEsol": 1202}, "normal_intensity_km_per_mol": {"r²SCAN+rVV10": 1.8, "rev-vdW-DF2": 1.5, "PBEsol": 3.6}, "in_plane_intensity_km_per_mol": {"PBEsol": 45}}, {"assignment": "rock of CH₃ on N", "at": "C77 C89 C113", "share_percent": 30, "mixed_with": "rock of CH₃ on C (21%); rock of CH₂ on C and N (18%)", "modes": 3, "harmonic_per_cm": {"r²SCAN+rVV10": 1223, "rev-vdW-DF2": 1187, "PBEsol": 1179}, "range_per_cm": [1204, 1237], "by_field_per_cm": {"normal": 1234, "in_plane": 1220}, "normal_intensity_km_per_mol": {"r²SCAN+rVV10": 8.7, "rev-vdW-DF2": 8.8, "PBEsol": 18}, "in_plane_intensity_km_per_mol": {"PBEsol": 42}}, {"assignment": "N–C stretch of CH₂ on C and N", "at": "C75 C87", "share_percent": 39, "mixed_with": "N–C stretch of CH₃ on N (30%)", "modes": 2, "harmonic_per_cm": {"r²SCAN+rVV10": 1187, "rev-vdW-DF2": 1161, "PBEsol": 1187}, "range_per_cm": [1171, 1189], "by_field_per_cm": {"normal": 1173, "in_plane": 1189}, "harmonic_with_D_per_cm": 1181, "normal_intensity_km_per_mol": {"r²SCAN+rVV10": 23, "rev-vdW-DF2": 15, "PBEsol": 8.7}, "in_plane_intensity_km_per_mol": {"PBEsol": 190}, "bond_Å": {"r²SCAN+rVV10": 1.454, "rev-vdW-DF2": 1.459, "PBEsol": 1.45}, "force_constant_eV_per_Å2": 18.9}, {"assignment": "N–C stretch of CH₃ on N", "at": "C101", "share_percent": 36, "mixed_with": "N–C stretch of CH₂ on C and N (28%)", "modes": 1, "harmonic_per_cm": {"r²SCAN+rVV10": 1167, "rev-vdW-DF2": 1144, "PBEsol": 1154}, "normal_intensity_km_per_mol": {"r²SCAN+rVV10": 1.2, "rev-vdW-DF2": 5.2, "PBEsol": 0.0}, "in_plane_intensity_km_per_mol": {"PBEsol": 40}, "bond_Å": {"r²SCAN+rVV10": 1.447, "rev-vdW-DF2": 1.45, "PBEsol": 1.439}, "force_constant_eV_per_Å2": 20.7}, {"assignment": "rock of CH₃ on N", "at": "C77 C89 C101 C113", "share_percent": 52, "mixed_with": "rock of CH₃ on C (16%)", "modes": 7, "harmonic_per_cm": {"r²SCAN+rVV10": 1127, "rev-vdW-DF2": 1096, "PBEsol": 1089}, "range_per_cm": [1090, 1139], "normal_intensity_km_per_mol": {"r²SCAN+rVV10": 4.8, "rev-vdW-DF2": 4.5, "PBEsol": 5.8}, "in_plane_intensity_km_per_mol": {"PBEsol": 210}}, {"assignment": "rock of CH₃ on C", "at": "C74 C98 C110", "share_percent": 39, "mixed_with": "C–C stretch of CH₃ on C (17%); rock of CH₃ on N (16%)", "modes": 3, "harmonic_per_cm": {"r²SCAN+rVV10": 1095, "rev-vdW-DF2": 1065, "PBEsol": 1059}, "range_per_cm": [1068, 1102], "normal_intensity_km_per_mol": {"r²SCAN+rVV10": 0.7, "rev-vdW-DF2": 0.6, "PBEsol": 0.4}, "in_plane_intensity_km_per_mol": {"PBEsol": 22}}, {"assignment": "C–C stretch of CH₃ on C", "at": "C74 C86 C110", "share_percent": 38, "mixed_with": "rock of CH₃ on C (17%)", "modes": 3, "harmonic_per_cm": {"r²SCAN+rVV10": 1058, "rev-vdW-DF2": 1033, "PBEsol": 1039}, "range_per_cm": [1048, 1078], "by_field_per_cm": {"normal": 1065, "in_plane": 1056}, "normal_intensity_km_per_mol": {"r²SCAN+rVV10": 7.4, "rev-vdW-DF2": 5.9, "PBEsol": 0.3}, "in_plane_intensity_km_per_mol": {"PBEsol": 14}, "bond_Å": {"r²SCAN+rVV10": 1.521, "rev-vdW-DF2": 1.526, "PBEsol": 1.519}, "force_constant_eV_per_Å2": 18.1}, {"assignment": "C–C stretch of CH₃ on C", "at": "C98", "share_percent": 35, "mixed_with": "N–C stretch of CH₂ on C and N (18%); N–C stretch of CH₃ on N (17%)", "modes": 1, "harmonic_per_cm": {"r²SCAN+rVV10": 1000, "rev-vdW-DF2": 978, "PBEsol": 990}, "normal_intensity_km_per_mol": {"r²SCAN+rVV10": 6.2, "rev-vdW-DF2": 5.5, "PBEsol": 6.0}, "in_plane_intensity_km_per_mol": {"PBEsol": 26}, "bond_Å": {"r²SCAN+rVV10": 1.523, "rev-vdW-DF2": 1.528, "PBEsol": 1.519}, "force_constant_eV_per_Å2": 17.7}, {"assignment": "N–C stretch of CH₃ on N", "at": "C77 C89 C113", "share_percent": 41, "mixed_with": "C–C stretch of CH₃ on C (20%)", "modes": 3, "harmonic_per_cm": {"r²SCAN+rVV10": 996, "rev-vdW-DF2": 972, "PBEsol": 983}, "range_per_cm": [976, 1019], "by_field_per_cm": {"normal": 1006, "in_plane": 996}, "normal_intensity_km_per_mol": {"r²SCAN+rVV10": 18, "rev-vdW-DF2": 16, "PBEsol": 17}, "in_plane_intensity_km_per_mol": {"PBEsol": 330}, "bond_Å": {"r²SCAN+rVV10": 1.464, "rev-vdW-DF2": 1.468, "PBEsol": 1.458}, "force_constant_eV_per_Å2": 18.3}, {"assignment": "C–C stretch of CH₃ on C", "at": "C74 C86", "share_percent": 30, "mixed_with": "N–C stretch of CH₂ on C and N (21%)", "modes": 2, "harmonic_per_cm": {"r²SCAN+rVV10": 902, "rev-vdW-DF2": 877, "PBEsol": 883}, "range_per_cm": [896, 909], "harmonic_with_D_per_cm": 747, "normal_intensity_km_per_mol": {"r²SCAN+rVV10": 17, "rev-vdW-DF2": 17, "PBEsol": 13}, "in_plane_intensity_km_per_mol": {"PBEsol": 74}, "bond_Å": {"r²SCAN+rVV10": 1.522, "rev-vdW-DF2": 1.527, "PBEsol": 1.52}, "force_constant_eV_per_Å2": 17.9}, {"assignment": "N–C stretch of CH₂ on C and N", "at": "C99 C111", "share_percent": 44, "mixed_with": "C–C stretch of CH₃ on C (17%)", "modes": 2, "harmonic_per_cm": {"r²SCAN+rVV10": 856, "rev-vdW-DF2": 834, "PBEsol": 846}, "range_per_cm": [851, 864], "harmonic_with_D_per_cm": 728, "normal_intensity_km_per_mol": {"r²SCAN+rVV10": 6.1, "rev-vdW-DF2": 5.0, "PBEsol": 4.3}, "in_plane_intensity_km_per_mol": {"PBEsol": 99}, "bond_Å": {"r²SCAN+rVV10": 1.48, "rev-vdW-DF2": 1.484, "PBEsol": 1.473}, "force_constant_eV_per_Å2": 15.4}, {"assignment": "rock of CH₂ on C and N", "at": "C75 C87 C99 C111", "share_percent": 46, "mixed_with": "rock of CH₃ on C (43%)", "modes": 4, "harmonic_per_cm": {"r²SCAN+rVV10": 795, "rev-vdW-DF2": 776, "PBEsol": 763}, "range_per_cm": [787, 797], "harmonic_with_D_per_cm": 590, "normal_intensity_km_per_mol": {"r²SCAN+rVV10": 2.4, "rev-vdW-DF2": 2.0, "PBEsol": 1.9}, "in_plane_intensity_km_per_mol": {"PBEsol": 28}}, {"assignment": "Si–N stretch of N on two C and Si", "at": "N76", "share_percent": 47, "mixed_with": "N–C stretch of CH₃ on N (16%)", "modes": 1, "harmonic_per_cm": {"r²SCAN+rVV10": 671, "rev-vdW-DF2": 651, "PBEsol": 657}, "harmonic_with_D_per_cm": 612, "normal_intensity_km_per_mol": {"r²SCAN+rVV10": 3.1, "rev-vdW-DF2": 2.8, "PBEsol": 3.1}, "in_plane_intensity_km_per_mol": {"PBEsol": 15}, "bond_Å": {"r²SCAN+rVV10": 1.742, "rev-vdW-DF2": 1.757, "PBEsol": 1.75}, "force_constant_eV_per_Å2": 18.8}, {"assignment": "Si–N stretch of N on two C, Hf and Si", "at": "N112", "share_percent": 36, "mixed_with": "skeletal bend at N on two C, Hf and Si (22%)", "modes": 1, "harmonic_per_cm": {"r²SCAN+rVV10": 624, "rev-vdW-DF2": 600, "PBEsol": 607}, "harmonic_with_D_per_cm": 568, "normal_intensity_km_per_mol": {"r²SCAN+rVV10": 5.9, "rev-vdW-DF2": 4.8, "PBEsol": 5.0}, "in_plane_intensity_km_per_mol": {"PBEsol": 32}, "bond_Å": {"r²SCAN+rVV10": 1.867, "rev-vdW-DF2": 1.887, "PBEsol": 1.873}, "force_constant_eV_per_Å2": 8.6}, {"assignment": "Hf–N stretch of N on two C and Hf", "at": "N88 N100", "share_percent": 33, "mixed_with": "rock of CH₃ on C (16%)", "modes": 2, "harmonic_per_cm": {"r²SCAN+rVV10": 581, "rev-vdW-DF2": 566, "PBEsol": 565}, "range_per_cm": [576, 584], "harmonic_with_D_per_cm": 505, "normal_intensity_km_per_mol": {"r²SCAN+rVV10": 5.4, "rev-vdW-DF2": 5.0, "PBEsol": 6.1}, "in_plane_intensity_km_per_mol": {"PBEsol": 74}, "bond_Å": {"r²SCAN+rVV10": 2.001, "rev-vdW-DF2": 2.012, "PBEsol": 2.002}, "force_constant_eV_per_Å2": 19.6}, {"assignment": "skeletal bend at N on two C, Hf and Si", "at": "N112", "share_percent": 26, "mixed_with": "skeletal bend at Si on N and three Si (24%); Hf–N stretch of N on two C, Hf and Si (21%)", "modes": 1, "harmonic_per_cm": {"r²SCAN+rVV10": 502, "rev-vdW-DF2": 484, "PBEsol": 478}, "harmonic_with_D_per_cm": 457, "normal_intensity_km_per_mol": {"r²SCAN+rVV10": 0.1, "rev-vdW-DF2": 0.1, "PBEsol": 0.1}, "in_plane_intensity_km_per_mol": {"PBEsol": 81}}, {"assignment": "skeletal bend at N on two C and Si", "at": "N76", "share_percent": 18, "mixed_with": "motion of the slab's own bonds (43%)", "coupling_percent": 4, "modes": 1, "harmonic_per_cm": {"r²SCAN+rVV10": 439, "rev-vdW-DF2": 427, "PBEsol": 422}, "harmonic_with_D_per_cm": 404, "normal_intensity_km_per_mol": {"r²SCAN+rVV10": 0.5, "rev-vdW-DF2": 0.5, "PBEsol": 0.5}, "in_plane_intensity_km_per_mol": {"PBEsol": 1.4}}, {"assignment": "skeletal bend at N on two C and Hf", "at": "N88 N100", "share_percent": 30, "mixed_with": "motion of the slab's own bonds (24%); skeletal bend at Hf on three N and two Si (18%)", "modes": 2, "harmonic_per_cm": {"r²SCAN+rVV10": 407, "rev-vdW-DF2": 396, "PBEsol": 394}, "harmonic_with_D_per_cm": 360, "normal_intensity_km_per_mol": {"r²SCAN+rVV10": 2.5, "rev-vdW-DF2": 2.8, "PBEsol": 2.9}, "in_plane_intensity_km_per_mol": {"PBEsol": 34}}, {"assignment": "skeletal bend at N on two C and Si", "at": "N76", "share_percent": 31, "mixed_with": "motion of the slab's own bonds (27%); skeletal bend at Si on N and three Si (24%)", "coupling_percent": 6, "modes": 1, "harmonic_per_cm": {"r²SCAN+rVV10": 373, "rev-vdW-DF2": 362, "PBEsol": 351}, "normal_intensity_km_per_mol": {"r²SCAN+rVV10": 0.4, "rev-vdW-DF2": 0.4, "PBEsol": 0.3}, "in_plane_intensity_km_per_mol": {"PBEsol": 1.7}}, {"assignment": "torsion of CH₃ on N", "at": "C89 C113", "share_percent": 72, "modes": 1, "harmonic_per_cm": {"r²SCAN+rVV10": 324, "rev-vdW-DF2": 318, "PBEsol": 310}, "normal_intensity_km_per_mol": {"r²SCAN+rVV10": 0.0, "rev-vdW-DF2": 0.0, "PBEsol": 0.1}, "in_plane_intensity_km_per_mol": {"PBEsol": 0.7}, "lower_modes": "Nearly all of the intensity with this assignment is in modes under 300 cm⁻¹, which aren't given, if all three directions of the field are summed."}, {"assignment": "skeletal bend at CH₂ on C and N", "at": "C111", "share_percent": 20, "modes": 1, "harmonic_per_cm": {"r²SCAN+rVV10": 309, "rev-vdW-DF2": 299, "PBEsol": 294}, "harmonic_with_D_per_cm": 273, "normal_intensity_km_per_mol": {"r²SCAN+rVV10": 0.3, "rev-vdW-DF2": 0.3, "PBEsol": 0.2}, "in_plane_intensity_km_per_mol": {"PBEsol": 27}}], "agreement": "rev-vdW-DF2's wavenumbers lie a mean 2.8% below r²SCAN+rVV10's, and it agrees on the order of 161 of 161 pairs of bands 20 to 200 cm⁻¹ apart. PBEsol's wavenumbers lie a mean 3.1% below r²SCAN+rVV10's, and it agrees on the order of 157 of 161 pairs of bands 20 to 200 cm⁻¹ apart.", "positions_Å": "Si42 6.86 9.43 12.45; Si49 3.27 4.85 13.76; Si50 5.87 7.65 13.68; Si55 8.78 10.31 13.57; Hf73 7.15 8.84 15.68; C74 2.21 7.46 16.57; C75 1.90 6.47 15.46; N76 2.86 5.38 15.37; C77 2.82 4.48 16.51; H78 2.07 7.03 17.56; H79 3.25 7.79 16.48; H80 1.55 8.34 16.48; H81 1.90 7.01 14.50; H82 0.87 6.08 15.57; H83 3.51 3.65 16.34; H84 3.14 5.00 17.42; H85 1.82 4.07 16.67; C86 4.39 8.96 18.90; C87 5.64 9.62 18.32; N88 5.74 9.60 16.87; C89 4.72 10.39 16.20; H90 4.35 7.90 18.63; H91 3.48 9.44 18.54; H92 4.40 9.04 19.99; H93 5.69 10.67 18.67; H94 6.53 9.12 18.73; H95 3.71 9.97 16.32; H96 4.90 10.41 15.11; H97 4.71 11.44 16.54; C98 7.29 5.05 16.81; C99 7.00 6.48 17.25; N100 8.01 7.47 16.85; C101 9.31 7.25 17.43; H102 8.19 4.66 17.28; H103 7.41 5.00 15.73; H104 6.45 4.40 17.08; H105 6.02 6.78 16.82; H106 6.86 6.52 18.34; H107 9.99 8.06 17.16; H108 9.77 6.32 17.07; H109 9.25 7.19 18.53; C110 8.99 10.95 17.72; C111 9.41 10.97 16.26; N112 8.27 10.76 15.31; C113 7.41 11.96 15.29; H114 9.88 11.13 18.34; H115 8.57 9.99 18.01; H116 8.26 11.73 17.96; H117 10.15 10.19 16.07; H118 9.89 11.93 16.00; H119 8.00 12.85 15.01; H120 6.94 12.14 16.26; H121 6.61 11.84 14.55"}, "difference_spectrum": {"about": "r²SCAN+rVV10's harmonic spectrum of the moving groups alone, after the step less before, for a field along the normal, with Gaussian lines 20 cm⁻¹ wide at half height. These are its largest peaks above 950 cm⁻¹ that come from the bands given, each as the km/mol of one line of the same height. A band that only shifts makes a loss beside a gain, though one of the two can be too low or too weak to be listed. Gases aren't included. Nor are any groups that were held, whose intensities can change by as much or more, as an adsorbate screens or turns them.", "peaks": [{"per_cm": 3096, "gain": 23, "mostly": "antisymmetric C–H stretch of CH₃ on C"}, {"per_cm": 3070, "gain": 13, "mostly": "antisymmetric C–H stretch of CH₃ on C"}, {"per_cm": 3009, "gain": 30, "mostly": "antisymmetric C–H stretch of CH₃ on N"}, {"per_cm": 2944, "gain": 48, "mostly": "symmetric C–H stretch of CH₃ on N"}, {"per_cm": 2928, "gain": 39, "mostly": "C–H stretch of CH₂ on C and N"}, {"per_cm": 1448, "gain": 7.5, "mostly": "antisymmetric deformation of CH₃ on N"}, {"per_cm": 1385, "gain": 15, "mostly": "wag of CH₂ on C and N"}, {"per_cm": 1233, "gain": 9.8, "mostly": "rock of CH₃ on N"}, {"per_cm": 1171, "gain": 23, "mostly": "N–C stretch of CH₂ on C and N"}, {"per_cm": 1070, "gain": 6.1, "mostly": "C–C stretch of CH₃ on C"}, {"per_cm": 1018, "gain": 11, "mostly": "N–C stretch of CH₃ on N"}, {"per_cm": 992, "gain": 9.7, "mostly": "N–C stretch of CH₃ on N"}]}, "notes": ["No bands were calculated before the step, where the reacting site has only bare atoms."], "run_times": ["r²SCAN+rVV10 relaxation in VASP, after a rough warm-up in PBEsol (121 atoms): 1,518 s on 32 vCPUs (AMD EPYC).", "r²SCAN+rVV10 force constants and dipole derivatives by finite differences in VASP, after a rough warm-up in PBEsol, 14 runs (121 atoms): 1,673 to 10,818 s each on 32 vCPUs (AMD EPYC, Intel Xeon).", "r²SCAN+rVV10 forces in two fields along the normal in VASP, after a rough warm-up in PBEsol (121 atoms): 1,083 s on 32 vCPUs (AMD EPYC).", "rev-vdW-DF2 relaxation in VASP, after a rough warm-up in PBEsol (121 atoms): 2,111 s on 16 vCPUs (Intel Xeon).", "rev-vdW-DF2 force constants and dipole derivatives by finite differences in VASP, after a rough warm-up in PBEsol, 7 runs (121 atoms): 6,365 to 13,822 s each on 16 vCPUs (AMD EPYC, Intel Xeon).", "rev-vdW-DF2 forces in two fields along the normal in VASP, after a rough warm-up in PBEsol (121 atoms): 808 s on 16 vCPUs (AMD EPYC).", "PBEsol relaxation in VASP, after a rough warm-up in PBEsol (121 atoms): 1,185 s on 16 vCPUs (Intel Xeon).", "PBEsol force constants and dipole derivatives by finite differences in VASP, after a rough warm-up in PBEsol, 7 runs (121 atoms): 3,501 to 7,321 s each on 16 vCPUs (AMD EPYC).", "PBEsol Born charges by perturbation theory in VASP, after a rough warm-up in PBEsol (121 atoms): 3,129 s on 16 vCPUs (AMD EPYC).", "PBEsol forces in two fields along the normal in VASP, after a rough warm-up in PBEsol (121 atoms): 723 s on 16 vCPUs (AMD EPYC)."]}